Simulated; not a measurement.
{"formula": "Li4Be3(PO4)3Cl", "space_group": "P-43n", "property": "band gap", "method": {"name": "HSE06, without phonons or spin–orbit coupling, but for the values that name the coupling", "program": "dft"}, "structure": {"cell": {"a": 8.013}, "sites": [["Li", "8e", 0.1745, 0.1745, 0.1745], ["Be", "6c", 0.25, 0.5, 0], ["P", "6d", 0.25, 0, 0.5], ["O", "24i", 0.085, 0.3649, 0.6434], ["Cl", "2a", 0, 0, 0]], "relaxed_in": "r²SCAN", "starting_structure": "a measured one from the Crystallography Open Database"}, "values": {"band_gap_eV": 8.17, "gap_type": "direct", "valence_top_at": "Γ", "conduction_bottom_at": "Γ", "least_direct_gap_eV": 8.17, "band_gap_with_spin_orbit_eV": 8.16}, "ground_state": {"method": "r²SCAN", "program": "dft", "energy_above_hull_meV_per_atom": 0, "band_gap_eV": 7.08, "magnetic_order": "none"}, "notes_on_the_results": {"notes": ["The gap with spin–orbit coupling is HSE06's, less the 0.01 eV that the coupling takes from the gap in r²SCAN on this structure."], "on_the_method": {"known_error": "In our tests on 19 crystals other than halides to which it gave over 6 eV, HSE06 missed the measured gap, mostly an edge of absorption, by 0.65 eV on average, and was usually too narrow."}}, "run_times": {"this_property": ["HSE06 single point with band energies (46 atoms, 3×3×3 k-mesh, bands at 3 k-points): 59 s on 16 vCPUs (AMD EPYC).", "r²SCAN+SOC single point with band energies (46 atoms, 3×3×3 k-mesh, with a search for the band edges over many further k-points): 92 s on 16 vCPUs (AMD EPYC).", "Together these used 40 vCPU-minutes.", "Of these, the runs added for a study of the band edges with spin–orbit coupling (methods run: r²SCAN+SOC) used 25 vCPU-minutes.", "A calculation may also rest on runs that weren't added for it."]}}